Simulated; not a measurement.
{"formula": "InTaO4", "space_group": "P2/c", "property": "the elastic constants, and the bulk, shear and Young's moduli", "method": {"name": "small strains, starting from the crystal as relaxed in PBE", "program": "our DFT code", "run_in": "PBE", "as_run": ["Our DFT code strained the relaxed crystal, in PBE."], "in_general": "The cell is strained slightly along each independent direction, its atoms are relaxed, and the elastic constants are read from the stresses, in the ground state's own method and magnetic order. The moduli are Hill's means for a dense polycrystal at 0 K. They say how a perfect crystal gives at first, and nothing of when it yields or breaks. Our DFT code, VASP or ABINIT gives the forces and stresses, and our own scripts fit the constants to them. Outside our DFT code they also relax the atoms, and they correct VASP's stress for its cutoff."}, "notes": ["Our DFT code strained the relaxed crystal, in PBE."], "structure": {"cell": {"a": 4.885, "b": 5.875, "c": 5.218, "beta": 91.35}, "sites": [["In", "2e", 0, 0.1765, 0.25], ["Ta", "2f", 0.5, 0.6715, 0.25], ["O", "4g", 0.2408, 0.1225, 0.6003], ["O", "4g", 0.2871, 0.3964, 0.0636]], "relaxed_in": "PBE", "starting_structure": "a measured one from the Crystallography Open Database"}, "values": {"bulk_modulus_in_GPa": 168, "shear_modulus_in_GPa": 68, "Young's_modulus_in_GPa": 179}, "notes_on_the_results": {"notes": ["Elastic constants in GPa (atoms relaxed under strains of about 1%, x along a and y in the plane of a and b): C₁₁ = 241, C₁₂ = 135, C₁₃ = 136, C₂₂ = 235, C₂₃ = 107, C₃₃ = 281, C₄₄ = 72.6, C₅₅ = 85.6, C₆₆ = 61.6, C₁₅ = 5.3, C₂₅ = −2.9, C₃₅ = 17.9, C₄₆ = −7.6.", "A polycrystal, by Hill's mean: bulk modulus 168 GPa, shear modulus 67.5 GPa, Young's modulus 179 GPa, Poisson's ratio 0.32."]}, "run_times": {"this_calculation": ["Our DFT code, PBE relaxation in a fixed cell for the elastic constants, 5 runs (12 atoms, 120 k-points): from 11 s (3 steps) to 1.8 min (7 steps) on 4 vCPUs, summing to 5.3 min.", "Our DFT code, PBE relaxation in a fixed cell for the elastic constants, 4 runs (12 atoms, 120 k-points): from 8 s (6 steps) to 31 s (7 steps) on 16 vCPUs, summing to 87 s.", "Together these used 45 vCPU-minutes."]}}